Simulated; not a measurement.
{"conductor": "CoAl (CsCl type)", "space_group": "Pm-3m (221)", "shape": "a free-standing (110) film", "atoms_in_the_bare_cut's_repeat": "Al2Co2", "nominal_thickness_nm_at_PBEsol's_lattice": 0.4, "series": ["The (110) films of CoAl (CsCl type)"], "about": "The ballistic conductance counts the channels that are open along the current, with the atoms at rest. It's the most that this perfect periodic structure could pass, with ideal contacts, and isn't a resistivity: a real line conducts far less once it's longer than a mean free path, and roughness can scatter its surface's states most.", "method": "Plane-wave PAW DFT in VASP, in PBEsol, r²SCAN and RPBE, at 450 eV, with the datasets Al and Co, about 15 Å of vacuum and no dipole correction. The structure is PBEsol's, and in r²SCAN and RPBE it's scaled evenly to that method's own bulk volume, without being relaxed again. The self-consistent run, which gives the work function, has a Gaussian smearing of 0.06 eV, and k-points that span 60 Å or more. In its fixed potential we took the bands and their slopes at 1704 k-points in PBEsol, on a mesh that is 3 times as fine near the Fermi level. Our own script then continued each level linearly across its cell of that mesh, found the chemical potential at 300 K, and averaged the number of open channels over the electrons' energies. The bulk's values are calculated likewise, along the same direction. The nominal thickness is that of a layer that holds the conductor's atoms at the bulk's mean volume for an atom. The excess energy is at 0 K, over as much of the bulk crystal as its atoms make. 1 fΩ m² is 10⁻¹⁵ Ω m², and one quantum is 77.5 µS.", "structure_found_by": "It's a flat cut through the crystal. It keeps PBEsol's bulk lattice along its plane, in the shortest repeat. PBEsol relaxed all its atoms, both as cut and from a shaken start with no symmetry. The shaken one ended no lower, to within 4 meV, so PBEsol then relaxed the other. Longer repeats and other packings weren't searched, so it needn't be the lowest form, and a real film might reconstruct or break up. PBEsol's relaxation has 0.1 eV of smearing, and k-points that span 40 Å or more. With those it also tried a start with parallel moments and one with mixed signs. The cell is 0.003 eV lower with moments, so it was relaxed again with them, and the other methods start from those. Each method's final run also started from larger moments, whose state is taken, with no further relaxation, if it's over 3 meV lower. Another magnetic order may be lower still.", "tests": "Our sums gave free electrons' exact conductance within 1% in one, two and three dimensions, but they can miscount at a node or a small gap, usually upwards, unless the mesh there is very fine. Several metals' bulk conductances are within about 1% of those that a second code, our DFT code, gave by another method, and CoSi's and CuAl2's within 3%. A finer mesh moved most tested bulks' by at most about 1%. In seven films, of Cu, Ru, Mo, NiAl, MoP, CoSi and NbAs, a cutoff of 600 eV, 5 Å more vacuum, denser k-points or a finer mesh for the bands moved r²SCAN's conductance by at most 1.1%, its excess energy by 0.4% and its work function by 0.03 eV (0.7%). ", "lab_check": "The conductance hasn't been checked against measurements. The work functions missed our check, on 24 clean faces of ten elements, in films of 1.5 nm or more, against Derry, Kern and Worth's recommended values (as arXiv:1902.07811 quotes them). On average r²SCAN's were 0.28 eV (5.9%) off, PBEsol's 0.20 eV (4.2%) and RPBE's 0.41 eV (8.7%), mostly too low, where our mark was 5%. Their changes between faces were 38 to 43% off, against a mark of 35%, though about 89% had the right sign.", "doubts": ["Some of these results are doubtful; see the notes after them."], "results": {"PBEsol": {"ballistic_conductance_along": {"[001]": {"in_quanta_of_2e2_over_h_per_nm_of_width": 8.23, "per_area_of_the_cross_section_per_fOhm_m2": 1.6, "the_bulk's_per_fOhm_m2": 0.486, "over_the_bulk's": 3.28, "quanta_with_the_chemical_potential_shifted_by_eV": {"-0.2": 8.32, "-0.1": 8.15, "+0.1": 8.04, "+0.2": 7.44}, "percent_in_the_up_spin": 45, "conductivity_over_the_bulk's_if_all_states_had_one_lifetime": 2.76}, "[1-10]": {"in_quanta_of_2e2_over_h_per_nm_of_width": 7.11, "per_area_of_the_cross_section_per_fOhm_m2": 1.38, "the_bulk's_per_fOhm_m2": 0.436, "over_the_bulk's": 3.17, "quanta_with_the_chemical_potential_shifted_by_eV": {"-0.2": 8.22, "-0.1": 7.51, "+0.1": 6.77, "+0.2": 6.04}, "percent_in_the_up_spin": 42, "conductivity_over_the_bulk's_if_all_states_had_one_lifetime": 2.0}}, "density_of_states_at_the_chemical_potential_per_eV_and_atom_of_the_conductor": 1.55, "the_bulk's_density_of_states": 0.343, "work_function_eV": 4.73, "excess_energy_eV_per_atom": 0.891, "excess_energy_per_nominal_surface_J_m2": 2.53, "moments_in_the_atoms'_spheres_muB": {"least": -0.01, "most": 0.53, "sum": 1.04}}, "r²SCAN": {"lengths_scaled_by": 0.9994, "ballistic_conductance_along": {"[001]": {"in_quanta_of_2e2_over_h_per_nm_of_width": 7.84, "per_area_of_the_cross_section_per_fOhm_m2": 1.52, "the_bulk's_per_fOhm_m2": 0.416, "over_the_bulk's": 3.66, "quanta_with_the_chemical_potential_shifted_by_eV": {"-0.2": 8.24, "-0.1": 8.01, "+0.1": 7.66, "+0.2": 7.27}, "percent_in_the_up_spin": 48, "conductivity_over_the_bulk's_if_all_states_had_one_lifetime": 4.77}, "[1-10]": {"in_quanta_of_2e2_over_h_per_nm_of_width": 5.24, "per_area_of_the_cross_section_per_fOhm_m2": 1.02, "the_bulk's_per_fOhm_m2": 0.379, "over_the_bulk's": 2.68, "quanta_with_the_chemical_potential_shifted_by_eV": {"-0.2": 5.21, "-0.1": 5.18, "+0.1": 5.49, "+0.2": 5.88}, "percent_in_the_up_spin": 56, "conductivity_over_the_bulk's_if_all_states_had_one_lifetime": 3.1}}, "density_of_states_at_the_chemical_potential_per_eV_and_atom_of_the_conductor": 0.648, "the_bulk's_density_of_states": 0.299, "work_function_eV": 4.55, "excess_energy_eV_per_atom": 0.833, "excess_energy_per_nominal_surface_J_m2": 2.37, "moments_in_the_atoms'_spheres_muB": {"least": -0.03, "most": 1.33, "sum": 2.6}}, "RPBE": {"lengths_scaled_by": 1.0172, "ballistic_conductance_along": {"[001]": {"in_quanta_of_2e2_over_h_per_nm_of_width": 7.75, "per_area_of_the_cross_section_per_fOhm_m2": 1.48, "the_bulk's_per_fOhm_m2": 0.467, "over_the_bulk's": 3.17, "quanta_with_the_chemical_potential_shifted_by_eV": {"-0.2": 8.26, "-0.1": 7.91, "+0.1": 8.01, "+0.2": 8.25}, "percent_in_the_up_spin": 43, "conductivity_over_the_bulk's_if_all_states_had_one_lifetime": 2.98}, "[1-10]": {"in_quanta_of_2e2_over_h_per_nm_of_width": 7.39, "per_area_of_the_cross_section_per_fOhm_m2": 1.41, "the_bulk's_per_fOhm_m2": 0.419, "over_the_bulk's": 3.37, "quanta_with_the_chemical_potential_shifted_by_eV": {"-0.2": 7.54, "-0.1": 7.23, "+0.1": 7.46, "+0.2": 7.2}, "percent_in_the_up_spin": 42, "conductivity_over_the_bulk's_if_all_states_had_one_lifetime": 2.7}}, "density_of_states_at_the_chemical_potential_per_eV_and_atom_of_the_conductor": 1.22, "the_bulk's_density_of_states": 0.374, "work_function_eV": 4.49, "excess_energy_eV_per_atom": 0.76, "excess_energy_per_nominal_surface_J_m2": 2.09, "moments_in_the_atoms'_spheres_muB": {"least": -0.02, "most": 0.72, "sum": 1.4}}}, "agreement_on_the_conductance_per_area": {"[001]": {"range_across_methods_as_percent_of_their_mean": 8, "it_is": "above the bulk's in every method"}, "[1-10]": {"range_across_methods_as_percent_of_their_mean": 31, "it_is": "above the bulk's in every method"}}, "inside_the_film": {"about": "In PBEsol. The shares of the conductance along [001] weigh each state by its projections on the atoms' spheres, which favour d orbitals.", "layers": 2, "spacings_of_the_top_layers_in_the_bulk_and_here_A": [[1.996, 2.013]], "percent_of_the_conductance_by_layer_from_the_top": [["AlCo", 50.0], ["AlCo", 50.0]]}, "structure_in_PBEsol": {"repeat_A": [[2.8232, 0.0, 0.0], [0.0, 3.9926, 0.0]], "currents'_directions": {"[001]": [1.0, 0.0, 0.0], "[1-10]": [0.0, 1.0, 0.0]}, "atoms_A": [["Al", 1.412, 0.0, 7.3], ["Co", 0.0, 1.996, 7.687], ["Al", 1.412, 1.996, 9.7], ["Co", 0.0, 0.0, 9.313]], "their_moments_muB": [-0.01, 0.58, -0.01, 0.58]}, "notes_on_the_results": {"doubts": ["The methods differ by over half on the largest moment, which is part of their spread."]}, "run_times": ["PBEsol relaxation of a bulk crystal, in VASP (2 atoms): 5 s on 16 vCPUs (AMD EPYC).", "PBEsol bands of a bulk crystal, in VASP (2 atoms): 82 s on 16 vCPUs (AMD EPYC).", "r²SCAN relaxation of a bulk crystal, in VASP, 2 runs (2 atoms): 16 to 30 s each on 16 vCPUs (AMD EPYC).", "r²SCAN bands of a bulk crystal, in VASP (2 atoms): 194 s on 16 vCPUs (AMD EPYC).", "RPBE relaxation of a bulk crystal, in VASP, 2 runs (2 atoms): 6 to 12 s each on 16 vCPUs (AMD EPYC).", "RPBE bands of a bulk crystal, in VASP (2 atoms): 70 s on 16 vCPUs (AMD EPYC).", "PBEsol relaxation of a film, in VASP, 4 runs (4 atoms): 33 to 142 s each on 16 vCPUs (AMD EPYC).", "PBEsol single point of a film, in VASP, 3 runs (4 atoms): 65 to 75 s each on 16 vCPUs (AMD EPYC, Intel Xeon).", "PBEsol bands of a film, in VASP (4 atoms): 665 s on 16 vCPUs (AMD EPYC).", "PBEsol single point of a bulk crystal, in VASP (2 atoms): 19 s on 16 vCPUs (AMD EPYC).", "r²SCAN bands of a film, in VASP (4 atoms): 3,349 s on 16 vCPUs (AMD EPYC).", "r²SCAN single point of a film, in VASP (4 atoms): 161 s on 16 vCPUs (Intel Xeon).", "r²SCAN single point of a bulk crystal, in VASP (2 atoms): 67 s on 16 vCPUs (AMD EPYC).", "RPBE bands of a film, in VASP (4 atoms): 1,458 s on 16 vCPUs (AMD EPYC).", "RPBE single point of a film, in VASP (4 atoms): 81 s on 16 vCPUs (Intel Xeon).", "RPBE single point of a bulk crystal, in VASP (2 atoms): 67 s on 16 vCPUs (AMD EPYC)."]}